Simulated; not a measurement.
{"formula": "LaY3Ni2", "space_group": "C2/m", "property": "magnetic ground state among collinear orders", "method": {"name": "r²SCAN", "program": "dft", "known_error": "On metals with no moment on V to Ni or in an f shell in our tests, it told rightly whether a magnet has a net moment or is an antiferromagnet in 4 of 7, gave moments to 7 of 18 that have no magnetic order, and made weak magnets' moments several times too large. Its competing phases and elements may have used any of our builds. Put on one zero, their energies agreed within 0.13 meV per atom in nine of ten, but about one magnetic run in fifty ended in another state."}, "notes": ["The moments are spins alone, and a site's is that within a sphere whose radius is about 0.4 of its atom's shortest bond.", "A label such as Y1 counts that element's sites, in the structure's order.", "The polarisation is averaged over about 0.1 eV."], "caution": "Some of these results are doubtful; see the notes after them.", "structure": {"cell": {"a": 16.618, "b": 3.886, "c": 11.957, "beta": 125.48}, "sites": [["La", "4i", 0.1558, 0, 0.255], ["Y", "4i", 0.1535, 0, 0.7511], ["Y", "4i", 0.4125, 0, 0.0595], ["Y", "4i", 0.4174, 0, 0.5501], ["Ni", "4i", 0.2335, 0, 0.0447], ["Ni", "4i", 0.2341, 0, 0.5529]], "relaxed_in": "r²SCAN", "starting_structure": "a calculated one from the Alexandria database"}, "values": {"magnetic_order": "ferromagnetic", "kind_of_order_is_decided_in_this_method": false, "net_moment_μB_per_formula_unit": 0.33, "magnetisation_T": 0.025, "site_moments_μB": {"Y1": 0.07, "Y2": -0.05, "Y3": 0.07}, "spin_polarisation_at_fermi_level_percent": 10, "list_of_orders": [{"order": "parallel spins", "energy_meV_per_magnetic_atom": 0}, {"order": "no moments", "energy_meV_per_magnetic_atom": 9.8}]}, "ground_state": {"method": "r²SCAN", "program": "dft", "energy_above_hull_meV_per_atom": 41}, "notes_on_the_results": {"notes": ["By their coarse meshes of k-points, the list's energies can be several meV off.", "The magnetic order is undecided, since a rougher run with opposed spins, which are slight within the atomic spheres, ended near or below parallel spins and wasn't followed up. The values are for the lowest of the other states. DFT often gives a metal weak moments that the real one lacks, so this one's may not be real.", "No state is clearly lower than this one, of those found from 11 collinear starts. The list's distances and energies, per Y, are from rougher runs with fewer k-points, on the structure relaxed from parallel spins. With the two compared states relaxed and with the full k-points, the best other state lies 7.8 meV per Y higher. One rougher run, whose opposed spins are slight within the atomic spheres, ended 0.5 meV per Y above parallel spins, and isn't counted among the other states. So parallel spins may lead by less or not at all."]}}